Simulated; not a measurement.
{"formula": "Hf4NiCuAs2", "space_group": "Pm", "property": "Bader charges", "method": {"name": "r²SCAN, with Bader's analysis of the density", "program": "our DFT code", "known_error": "In our tests on over 100 crystals, our DFT code's and VASP's mean charges of an element differed by 0.01 e in the median, and by about 0.3 e at most, in perchlorates, where our DFT code's match a calculation with all the electrons."}, "notes": ["Sites are numbered by element in the order of the structure's list, and are given only where an element's atoms differ by 0.05 e or more.", "A Bader charge is not an oxidation state: in a salt it's usually smaller, and in an alloy it also counts how the atoms share the space.", "Our own script averages the atoms' charges, and gives any maximum of the density on a bond between two like atoms of a non-metal or metalloid to those atoms.", "Electrons between the atoms, as in an electride, count as an atom's unless the density has a maximum there.", "The values leave out spin–orbit coupling."], "caution": "The crystal's structure or ground state is in some doubt; see the notes after the results.", "structure": {"cell": {"a": 5.278, "b": 3.659, "c": 7.577, "beta": 109.68}, "sites": [["Hf", "1a", 0, 0, 0], ["Hf", "1a", 0.4845, 0, 0.4995], ["Hf", "1b", 0.0663, 0.5, 0.6541], ["Hf", "1b", 0.5416, 0.5, 0.1349], ["Ni", "1a", 0.4078, 0, 0.8632], ["Cu", "1b", 0.1404, 0.5, 0.2822], ["As", "1a", 0.9024, 0, 0.3634], ["As", "1b", 0.6398, 0.5, 0.7825]], "relaxed_in": "r²SCAN", "starting_structure": "a calculated one from the Open Quantum Materials Database"}, "values": {"mean_charges_e": {"Hf": 1.48, "Ni": -1.47, "Cu": -1.3, "As": -1.57}, "charges_of_unlike_sites_e": {"Hf1": 1.48, "Hf2": 1.46, "Hf3": 1.47, "Hf4": 1.51}, "mean_basin_volumes_Å3": {"Hf": 14.9, "Ni": 17.6, "Cu": 17.7, "As": 21.4}}, "ground_state": {"method": "r²SCAN", "program": "our DFT code", "energy_above_hull_meV_per_atom": 9, "magnetic_order": "ferromagnetic", "kind_of_order_is_decided_in_this_method": false}, "notes_on_the_results": {"notes": ["The remaining notes are on the crystal's structure and ground state.", "The magnetic order is undecided, since the lowest states are too close to rank with confidence. DFT often gives a metal weak moments that the real one lacks, so this one's may not be real."]}, "run_times": {"this_property": ["Our DFT code, r²SCAN single point with Bader charges (8 atoms, 630 k-points, spin-polarised): 3.0 min on 16 vCPUs (AMD EPYC)."]}}